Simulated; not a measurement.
{"formula": "BiCuP2Se6", "space_group": "P-31c", "property": "refractive index and optical absorption", "method": {"name": "r²SCAN with spin–orbit coupling, by independent particles, with the shift that would give HSE06's gap without the coupling, and without excitons, local fields or phonons", "program": "dft", "known_error": "In our tests it missed 15 measured gaps of compounds of Tl, Pb or Bi by 0.4 eV on average, mostly too low, and eight refractive indices were 4% too high."}, "notes": ["Each transition is smeared by 0.1 eV, which limits how well an onset is placed.", "The remaining notes are on the crystal's structure and ground state.", "The ground state's band edges weren't searched for again with spin–orbit coupling, so its gap with that may be too wide. The ground state's two gaps alone don't show whether spin–orbit coupling has inverted the bands.", "r²SCAN+rVV10 puts Cu's and Ag's filled d levels too high, so such a compound's gap is typically 0.6 to 1.1 eV too narrow, and can close.", "With spin–orbit coupling a gap in r²SCAN+rVV10 is usually too narrow, unless the bands are inverted, so it needn't be nearer the real one than the gap without."], "caution": "Some of these results are doubtful; see the notes after them.", "structure": {"cell": {"a": 6.539, "c": 13.308}, "sites": [["Bi", "2c", "1/3", "2/3", 0.25], ["Cu", "2a", 0, 0, 0.25], ["P", "4f", "1/3", "2/3", 0.6649], ["Se", "12i", 0.0299, 0.3261, 0.6203]], "relaxed_in": "r²SCAN+rVV10", "starting_structure": "a calculated one from the Materials Project"}, "values": {"refractive_index_at_long_wavelengths": 3.26, "electronic_permittivity": 10.7, "refractive_index_at_589_nm": 3.43, "refractive_index_at_589_nm_by_polarisation": {"across c": 3.72, "along c": 2.92}, "birefringence_at_long_wavelengths": 0.673, "birefringence_at_589_nm": 0.798, "abbe_number": null, "onset_of_direct_absorption_at_1_per_μm_eV": 1.54, "onset_above_band_gap_eV": 0.1, "onset_of_direct_absorption_at_10_per_μm_eV": 1.77, "direct_absorption_at_589_nm_per_μm": 34, "efficiency_of_an_ideal_solar_cell_0.5_μm_thick_by_direct_absorption_percent": 29.7}, "ground_state": {"method": "r²SCAN+rVV10", "program": "dft", "energy_above_hull_meV_per_atom": 18, "magnetic_order": "none"}, "notes_on_the_results": {"notes": ["Every transition is moved up by 0.74 eV, which without the coupling would make the least direct gap 1.75 eV, as in HSE06. The coupling narrows r²SCAN's least direct gap by 0.28 eV, to 0.72 eV, which the shift makes 1.47 eV. It narrows r²SCAN's band gap by 0.24 eV, and the same change turns the 1.69 eV in HSE06 into 1.44 eV.", "Some polarisation reaches 1 per μm at 1.51 eV, and at 1.65 eV all of them do, a spread of 0.14 eV. By axis, it is first reached at 1.51 eV across c and 1.65 eV along c.", "Up to 8 eV, the mean ε₂, smoothed, has peaks of 10 at 2.0 eV, 9.1 at 2.8 eV, 12 at 3.8 eV and 12 at 4.8 eV.", "Light of 589 nm lies above the direct gap, so the index there is the real part of a complex one, which we haven't tested and which can change fast with the wavelength. The mean index doesn't rise from 656 nm to 486, where it is 4.27 and 3.58, so it has no Abbe number.", "Sunlight (AM1.5G) offers 31.1 mA/cm² above the band gap of 1.44 eV, of which a film 500 nm thick on a mirror, with no reflection at its front, absorbs 28.2. With only the radiative loss of a perfect absorber with that gap, a film's efficiency would be 29.7%. That is as uncertain as the absorption near the edge.", "Without the coupling, by the same functional and shift, absorption would reach 1 per μm at 1.83 eV, which is 0.14 eV above its band gap of 1.69 eV; the spread between polarisations would be 0.21 eV; at 589 nm the absorption would be 8.1 per μm and the index 3.96; a film's efficiency would be 24.4%.", "Local fields would lower the index and the absorption most for light polarised perpendicular to its layers. In our tests on four layered semiconductors, that index less the one within the layers was 0.2 to 0.6 too high, so a large birefringence may be half the real one, and a small one many times too small or of the wrong sign. The shift exceeds the unshifted direct gap with the coupling, so the strength of the absorption near the edge is uncertain.", "The remaining notes are on the crystal's structure and ground state.", "Another structure of this formula, a measured one (COD 4327329) in space group R-3, lies 12 meV per atom below the crystal."]}, "run_times": {"this_property": ["r²SCAN single point, 2 runs (20 atoms): 20 s (32 k-points) and 26 s (108 k-points) on 4 vCPUs (AMD EPYC).", "r²SCAN single point with band energies, 3 runs (20 atoms, 75 k-points): from 12 s (bands at 12 k-points) to 15 s (bands at 36 k-points) on 16 vCPUs (AMD EPYC), summing to 40 s.", "HSE06 single point with band energies (20 atoms, 32 k-points, bands at 3 k-points): 77 s on 16 vCPUs (AMD EPYC).", "r²SCAN+SOC single point with band energies (20 atoms, 32 k-points, with a search for the band edges over many further k-points): 69 s on 16 vCPUs (Intel Xeon).", "r²SCAN+SOC single point with independent-particle optics (20 atoms, 196 k-points, 1,568-point k-mesh for the optics, 180 empty bands): 77 min on 32 vCPUs (AMD EPYC).", "r²SCAN single point with independent-particle optics (20 atoms, 196 k-points, 1,568-point k-mesh for the optics, 90 empty bands): 5.2 min on 16 vCPUs (AMD EPYC).", "r²SCAN single point with independent-particle optics (20 atoms, 75 k-points, 90 empty bands): 21 min on 4 vCPUs (AMD EPYC).", "Together these used 45 vCPU-hours."]}}